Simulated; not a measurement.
{"series": "Ions by the loss of CO from RhCp(CO)L (L neutral), in the gas", "what_changes": "the ligand L", "about": "These values are gathered from the members' own records, and the series may have further members that aren't given here. A pair of members is compared in the methods that have both. The methods disagree on it if two put it in opposite orders, each by more than any stated margin, and it's otherwise too close to tell if one is within that margin. Signs are counted likewise. A percentage is null where the mean size is within the margin. Agreement between methods doesn't show that they're right.", "quantities": [{"quantity": "the threshold at 0 K of dissociative ionisation, in eV", "methods_and_checks": ["A threshold is the least energy that an electron has to bring for the parts at rest, with no barrier or resonance calculated, and a negative one means that the step gives out energy. Single points in PySCF, in a triple-zeta basis with diffuse functions (quadruple zeta for CCSD(T)), on ωB97X-D3(BJ) structures, with a shared spin–orbit shift and, unless the value is vertical, zero-point energy. A member may never have been made. Each ion has the lowest form that any start reached. Other isomers weren't searched for, and may lie lower. The check that follows covers only the members that are marked as within it. On 16 measured thresholds of dissociative ionisation (of halomethanes, three hydrides and three carbonyls), ωB97M-V is off by a mean of 0.25 eV (2.1%), which passes the limit of 3% that was set beforehand, as do its trends."], "members": [{"member": "e⁻ + RhCp(C2H4)(CO) → RhCp(C2H4)⁺ + CO + 2 e⁻ (L = C2H4, ethylene)", "ωB97M-V": 8.51, "PBE0-D3(BJ)": 8.81, "r²SCAN-D4": 9.01, "B2GP-PLYP-D3(BJ)": 9.04}, {"member": "e⁻ + RhCp(vtms)(CO) → RhCp(vtms)⁺ + CO + 2 e⁻ (L = vtms, vinyltrimethylsilane)", "ωB97M-V": 7.83, "PBE0-D3(BJ)": 8.08, "r²SCAN-D4": 8.24, "B2GP-PLYP-D3(BJ)": 8.3}, {"member": "e⁻ + RhCp(C2Me2)(CO) → RhCp(C2Me2)⁺ + CO + 2 e⁻ (L = C2Me2, 2-butyne)", "ωB97M-V": 8.06, "PBE0-D3(BJ)": 8.24, "r²SCAN-D4": 8.34, "B2GP-PLYP-D3(BJ)": 8.38}, {"member": "e⁻ + RhCp(CO)(N2) → RhCp(N2)⁺ + CO + 2 e⁻ (L = N2, dinitrogen)", "note": "ωB97M-V lies 0.38 eV outside the other functionals' range for this value, so the main value is unsure. In smaller compounds of transition metals where it did so, CCSD(T) usually lay towards the others.", "ωB97M-V": 8.41, "PBE0-D3(BJ)": 8.79, "r²SCAN-D4": 9.07, "B2GP-PLYP-D3(BJ)": 8.95}, {"member": "e⁻ + RhCp(CO)(CNMe) → RhCp(CNMe)⁺ + CO + 2 e⁻ (L = CNMe, methyl isocyanide)", "note": "ωB97M-V lies 0.34 eV outside the other functionals' range for this value, so the main value is unsure. In smaller compounds of transition metals where it did so, CCSD(T) usually lay towards the others.", "ωB97M-V": 8.01, "PBE0-D3(BJ)": 8.35, "r²SCAN-D4": 8.59, "B2GP-PLYP-D3(BJ)": 8.57}, {"member": "e⁻ + RhCp(CO)(PF3) → RhCp(PF3)⁺ + CO + 2 e⁻ (L = PF3, trifluorophosphine)", "ωB97M-V": 9.0, "PBE0-D3(BJ)": 9.27, "r²SCAN-D4": 9.45, "B2GP-PLYP-D3(BJ)": 9.53}, {"member": "e⁻ + RhCp(CO)(PH3) → RhCp(PH3)⁺ + CO + 2 e⁻ (L = PH3, phosphine)", "ωB97M-V": 8.31, "PBE0-D3(BJ)": 8.6, "r²SCAN-D4": 8.83, "B2GP-PLYP-D3(BJ)": 8.86}, {"member": "e⁻ + RhCp(CO)(PMe3) → RhCp(PMe3)⁺ + CO + 2 e⁻ (L = PMe3, trimethylphosphine)", "ωB97M-V": 8.01, "PBE0-D3(BJ)": 8.26, "r²SCAN-D4": 8.49, "B2GP-PLYP-D3(BJ)": 8.59}, {"member": "e⁻ + RhCp(CO)(NMe3) → RhCp(NMe3)⁺ + CO + 2 e⁻ (L = NMe3, trimethylamine)", "ωB97M-V": 7.51, "PBE0-D3(BJ)": 7.75, "r²SCAN-D4": 7.99, "B2GP-PLYP-D3(BJ)": 7.96}, {"member": "e⁻ + RhCp(CO)(py) → RhCp(py)⁺ (rearranged) + CO + 2 e⁻ (L = py, pyridine)", "note": "RhCp(py)⁺ has 3 stretched or broken Rh–C bonds (4.32, 4.86 Å). So this value isn't comparable with an intact ion's. The methods disagree on the form of RhCp(py)⁺: another is lower in B2GP-PLYP-D3(BJ), by up to 0.10 eV.", "ωB97M-V": 7.47, "PBE0-D3(BJ)": 7.75, "r²SCAN-D4": 8.01, "B2GP-PLYP-D3(BJ)": 7.94}, {"member": "e⁻ + RhCp(CO)(NCMe) → RhCp(NCMe)⁺ (rearranged) + CO + 2 e⁻ (L = NCMe, acetonitrile)", "note": "RhCp(NCMe)⁺ has 1 stretched or broken Rh–C bond (3.19 Å). So this value isn't comparable with an intact ion's. ωB97M-V lies 0.33 eV outside the other functionals' range for this value, so the main value is unsure. In smaller compounds of transition metals where it did so, CCSD(T) usually lay towards the others.", "ωB97M-V": 7.52, "PBE0-D3(BJ)": 7.85, "r²SCAN-D4": 8.11, "B2GP-PLYP-D3(BJ)": 8.04}, {"member": "e⁻ + RhCp(CO)(OH2) → RhCp(OH2)⁺ + CO + 2 e⁻ (L = OH2, aqua)", "ωB97M-V": 7.74, "PBE0-D3(BJ)": 8.03, "r²SCAN-D4": 8.29, "B2GP-PLYP-D3(BJ)": 8.19}, {"member": "e⁻ + RhCp(CO)(thf) → RhCp(thf)⁺ + CO + 2 e⁻ (L = thf, tetrahydrofuran)", "ωB97M-V": 7.48, "PBE0-D3(BJ)": 7.74, "r²SCAN-D4": 7.99, "B2GP-PLYP-D3(BJ)": 7.91}, {"member": "e⁻ + RhCp(CO)(SMe2) → RhCp(SMe2)⁺ + CO + 2 e⁻ (L = SMe2, dimethyl sulfide)", "ωB97M-V": 7.92, "PBE0-D3(BJ)": 8.2, "r²SCAN-D4": 8.46, "B2GP-PLYP-D3(BJ)": 8.46}], "agreement": {"margin": 0.05, "all methods": {"on_each_member's_sign": {"agree": 14, "disagree": 0}, "on_each_pair's_order": {"agree": 77, "disagree": 2, "too_close_to_tell": 12}}, "PBE0-D3(BJ) against ωB97M-V": {"on_each_member's_sign": {"agree": 14, "disagree": 0}, "on_each_pair's_order": {"agree": 79, "disagree": 0, "too_close_to_tell": 12}, "mean_difference": 0.281, "mean_absolute_difference_as_percent_of_the_mean_size": 3.5, "mean_absolute_difference_in_changes_between_members_as_percent_of_their_mean_size": 10.6}, "r²SCAN-D4 against ωB97M-V": {"on_each_member's_sign": {"agree": 14, "disagree": 0}, "on_each_pair's_order": {"agree": 77, "disagree": 2, "too_close_to_tell": 12}, "mean_difference": 0.506, "mean_absolute_difference_as_percent_of_the_mean_size": 6.3, "mean_absolute_difference_in_changes_between_members_as_percent_of_their_mean_size": 19.1}, "B2GP-PLYP-D3(BJ) against ωB97M-V": {"on_each_member's_sign": {"agree": 14, "disagree": 0}, "on_each_pair's_order": {"agree": 81, "disagree": 1, "too_close_to_tell": 9}, "mean_difference": 0.496, "mean_absolute_difference_as_percent_of_the_mean_size": 6.2, "mean_absolute_difference_in_changes_between_members_as_percent_of_their_mean_size": 14.6}}}, {"quantity": "the threshold at 0 K of dissociative attachment, with the electron on what remains, in eV", "methods_and_checks": ["A threshold is the least energy that an electron has to bring for the parts at rest, with no barrier or resonance calculated, and a negative one means that the step gives out energy. Single points in PySCF, in a triple-zeta basis with diffuse functions (quadruple zeta for CCSD(T)), on ωB97X-D3(BJ) structures, with a shared spin–orbit shift and, unless the value is vertical, zero-point energy. A member may never have been made. Each ion has the lowest form that any start reached. Other isomers weren't searched for, and may lie lower. Thresholds of attachment aren't checked against measurements."], "members": [{"member": "e⁻ + RhCp(C2H4)(CO) → RhCp(C2H4)⁻ + CO (L = C2H4, ethylene)", "note": "ωB97M-V lies 0.36 eV outside the other functionals' range for this value, so the main value is unsure. In smaller compounds of transition metals where it did so, CCSD(T) usually lay towards the others.", "ωB97M-V": 0.88, "PBE0-D3(BJ)": 1.23, "r²SCAN-D4": 1.38, "B2GP-PLYP-D3(BJ)": 1.39}, {"member": "e⁻ + RhCp(vtms)(CO) → RhCp(vtms)⁻ (rearranged) + CO (L = vtms, vinyltrimethylsilane)", "note": "RhCp(vtms)⁻ has 1 stretched or broken Rh–C bond (3.66 Å) and 1 stretched or broken Rh–H bond (3.18 Å). So this value isn't comparable with an intact ion's. ωB97M-V lies 0.36 eV outside the other functionals' range for this value, so the main value is unsure. In smaller compounds of transition metals where it did so, CCSD(T) usually lay towards the others.", "ωB97M-V": 0.5, "PBE0-D3(BJ)": 0.87, "r²SCAN-D4": 0.99, "B2GP-PLYP-D3(BJ)": 1.03}, {"member": "e⁻ + RhCp(C2Me2)(CO) → RhCp(C2Me2)⁻ + CO (L = C2Me2, 2-butyne)", "note": "ωB97M-V lies 0.33 eV outside the other functionals' range for this value, so the main value is unsure. In smaller compounds of transition metals where it did so, CCSD(T) usually lay towards the others.", "ωB97M-V": 0.45, "PBE0-D3(BJ)": 0.78, "r²SCAN-D4": 0.9, "B2GP-PLYP-D3(BJ)": 0.91}, {"member": "e⁻ + RhCp(CO)(N2) → RhCp(N2)⁻ + CO (L = N2, dinitrogen)", "ωB97M-V": 0.96, "PBE0-D3(BJ)": 1.11, "r²SCAN-D4": 1.12, "B2GP-PLYP-D3(BJ)": 1.17}, {"member": "e⁻ + RhCp(CO)(CNMe) → RhCp(CNMe)⁻ + CO (L = CNMe, methyl isocyanide)", "note": "In the reference determinant of B2GP-PLYP-D3(BJ), RhCp(CNMe)⁻ is a mixture of spins (⟨S²⟩ is 0.94, against 0.75 for a pure doublet), which makes B2GP-PLYP-D3(BJ) less sure.", "ωB97M-V": 1.14, "PBE0-D3(BJ)": 1.37, "r²SCAN-D4": 1.34, "B2GP-PLYP-D3(BJ)": 1.55}, {"member": "e⁻ + RhCp(CO)(PF3) → RhCp(PF3)⁻ + CO (L = PF3, trifluorophosphine)", "note": "ωB97M-V lies 0.32 eV outside the other functionals' range for this value, so the main value is unsure. In smaller compounds of transition metals where it did so, CCSD(T) usually lay towards the others.", "ωB97M-V": 0.46, "PBE0-D3(BJ)": 0.78, "r²SCAN-D4": 0.86, "B2GP-PLYP-D3(BJ)": 0.81}, {"member": "e⁻ + RhCp(CO)(PH3) → RhCp(PH3)⁻ + CO (L = PH3, phosphine)", "note": "ωB97M-V lies 0.33 eV outside the other functionals' range for this value, so the main value is unsure. In smaller compounds of transition metals where it did so, CCSD(T) usually lay towards the others.", "ωB97M-V": 1.28, "PBE0-D3(BJ)": 1.61, "r²SCAN-D4": 1.67, "B2GP-PLYP-D3(BJ)": 1.68}, {"member": "e⁻ + RhCp(CO)(PMe3) → RhCp(PMe3)⁻ + CO (L = PMe3, trimethylphosphine)", "note": "ωB97M-V lies 0.36 eV outside the other functionals' range for this value, so the main value is unsure. In smaller compounds of transition metals where it did so, CCSD(T) usually lay towards the others.", "ωB97M-V": 1.64, "PBE0-D3(BJ)": 2.0, "r²SCAN-D4": 2.04, "B2GP-PLYP-D3(BJ)": 2.0}, {"member": "e⁻ + RhCp(CO)(NMe3) → RhCp(NMe3)⁻ + CO (L = NMe3, trimethylamine)", "note": "The methods disagree on the spin of RhCp(NMe3)⁻: the quartet is lower in B2GP-PLYP-D3(BJ), by up to 0.07 eV. The relaxed RhCp(NMe3)⁻ is taken as the doublet in every method. The double hybrid lies 0.68 eV outside the other functionals' range for this value. Either side may be wrong, as where one determinant describes a species badly. Its own record has more doubts.", "ωB97M-V": 2.08, "PBE0-D3(BJ)": 2.34, "r²SCAN-D4": 2.46, "B2GP-PLYP-D3(BJ)": 3.13}, {"member": "e⁻ + RhCp(CO)(py) → RhCp(py)⁻ (rearranged) + CO (L = py, pyridine)", "note": "RhCp(py)⁻ has 1 stretched or broken Rh–N bond (3.62 Å). So this value isn't comparable with an intact ion's.", "ωB97M-V": 0.72, "PBE0-D3(BJ)": 0.96, "r²SCAN-D4": 1.07, "B2GP-PLYP-D3(BJ)": 1.09}, {"member": "e⁻ + RhCp(CO)(NCMe) → RhCp(NCMe)⁻ (rearranged) + CO (L = NCMe, acetonitrile)", "note": "RhCp(NCMe)⁻ has 1 stretched or broken Rh–N bond (3.17 Å), 1 stretched or broken C–C bond (2.85 Å) and 1 new Rh–C contact at a bonding distance (2.06 Å). So this value isn't comparable with an intact ion's. That form came from a start with a ligand already split, which anions with most other ligands didn't have. ωB97M-V lies 0.47 eV outside the other functionals' range for this value, so the main value is unsure. In smaller compounds of transition metals where it did so, CCSD(T) usually lay towards the others.", "ωB97M-V": -0.54, "PBE0-D3(BJ)": -0.07, "r²SCAN-D4": -0.03, "B2GP-PLYP-D3(BJ)": -0.01}, {"member": "e⁻ + RhCp(CO)(OH2) → RhCp(OH2)⁻ (as loosely held pieces) + CO (L = OH2, aqua)", "note": "RhCp(OH2)⁻ has 1 stretched or broken Rh–O bond (3.46 Å). Without the long bond, its pieces are C5H5Rh (Hirshfeld charge -0.86) and OH2 (Hirshfeld charge -0.14). So this value isn't comparable with an intact ion's.", "ωB97M-V": 1.55, "PBE0-D3(BJ)": 1.72, "r²SCAN-D4": 1.94, "B2GP-PLYP-D3(BJ)": 2.08}, {"member": "e⁻ + RhCp(CO)(thf) → RhCp(thf)⁻ (as loosely held pieces) + CO (L = thf, tetrahydrofuran)", "note": "RhCp(thf)⁻ has 1 stretched or broken Rh–O bond (5.69 Å). Without the long bond, its pieces are C5H5Rh (Hirshfeld charge -0.87) and C4H8O (Hirshfeld charge -0.13). So this value isn't comparable with an intact ion's. The doublet of RhCp(thf)⁻ lies too close to its quartet to be sure of its spin.", "ωB97M-V": 1.91, "PBE0-D3(BJ)": 2.08, "r²SCAN-D4": 2.32, "B2GP-PLYP-D3(BJ)": 2.5}, {"member": "e⁻ + RhCp(CO)(SMe2) → RhCp(SMe2)⁻ (rearranged) + CO (L = SMe2, dimethyl sulfide)", "note": "RhCp(SMe2)⁻ has 1 stretched or broken C–S bond (2.99 Å) and 1 new Rh–C contact at a bonding distance (2.07 Å). So this value isn't comparable with an intact ion's. That form came from a start with a ligand already split, which anions with most other ligands didn't have. ωB97M-V lies 0.39 eV outside the other functionals' range for this value, so the main value is unsure. In smaller compounds of transition metals where it did so, CCSD(T) usually lay towards the others.", "ωB97M-V": -0.1, "PBE0-D3(BJ)": 0.3, "r²SCAN-D4": 0.32, "B2GP-PLYP-D3(BJ)": 0.45}], "agreement": {"margin": 0.05, "all methods": {"on_each_member's_sign": {"agree": 12, "disagree": 1, "too_close_to_tell": 1}, "on_each_pair's_order": {"agree": 84, "disagree": 2, "too_close_to_tell": 5}}, "PBE0-D3(BJ) against ωB97M-V": {"on_each_member's_sign": {"agree": 13, "disagree": 1}, "on_each_pair's_order": {"agree": 87, "disagree": 1, "too_close_to_tell": 3}, "mean_difference": 0.296, "mean_absolute_difference_as_percent_of_the_mean_size": 29.2, "mean_absolute_difference_in_changes_between_members_as_percent_of_their_mean_size": 12.8}, "r²SCAN-D4 against ωB97M-V": {"on_each_member's_sign": {"agree": 12, "disagree": 1, "too_close_to_tell": 1}, "on_each_pair's_order": {"agree": 85, "disagree": 1, "too_close_to_tell": 5}, "mean_difference": 0.389, "mean_absolute_difference_as_percent_of_the_mean_size": 38.4, "mean_absolute_difference_in_changes_between_members_as_percent_of_their_mean_size": 12.3}, "B2GP-PLYP-D3(BJ) against ωB97M-V": {"on_each_member's_sign": {"agree": 12, "disagree": 1, "too_close_to_tell": 1}, "on_each_pair's_order": {"agree": 86, "disagree": 2, "too_close_to_tell": 3}, "mean_difference": 0.489, "mean_absolute_difference_as_percent_of_the_mean_size": 48.2, "mean_absolute_difference_in_changes_between_members_as_percent_of_their_mean_size": 21.9}}}]}